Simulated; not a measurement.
{"formula": "Sr(PF6)2", "space_group": "P-4m2", "property": "dielectric response", "method": {"name": "r²SCAN perturbation theory for the field, and r²SCAN+rVV10 finite displacements for the vibrations, at 0 K", "program": "dft", "known_error": "In our tests against measurements, in r²SCAN, electronic permittivities of main-group and closed-shell compounds were typically 4% too high (65 crystals)."}, "notes": ["The indices and the reflectance, at normal incidence, hold well below the gap and above the vibrations, and the polarisability is by Clausius and Mossotti's relation. A single permittivity is a mean over directions, and the single index and the reflectance follow from the mean electronic permittivity. The principal indices are listed lowest first, and the birefringence is their spread.", "Tensors have x along a and y in the plane of a and b, and a Born tensor is that of the atom at its site's listed position, with a row for each direction of the field. An element's sites are numbered in the structure's order.", "The listed frequencies are harmonic, at Γ and transverse, with each degenerate set given once. Stability away from Γ wasn't calculated.", "The remaining notes are on the crystal's structure and ground state.", "The gap of a halide in r²SCAN+rVV10 is typically 25 to 35% too narrow, by our tests."], "caution": "Some of these results are doubtful; see the notes after them.", "structure": {"cell": {"a": 5.287, "c": 7.304}, "sites": [["Sr", "1a", 0, 0, 0], ["P", "2g", 0, 0.5, 0.2646], ["F", "2g", 0, 0.5, 0.0315], ["F", "2g", 0, 0.5, 0.4773], ["F", "8l", 0.2143, 0.2824, 0.2514]], "relaxed_in": "r²SCAN+rVV10", "starting_structure": "a calculated one, made by putting other elements into a structure from the Materials Project or the Crystallography Open Database and relaxing it with the learned potential PET-OMat"}, "values": {"static_permittivity": null, "electronic_permittivity": 1.83, "ionic_permittivity": null, "refractive_index": 1.35, "principal_refractive_indices": [1.351, 1.353, 1.353], "birefringence": 0.002, "reflectance_below_the_gap": 0.022, "electronic_polarisability_Å3_per_formula_unit": 10.5, "static_permittivity_tensor": null, "electronic_permittivity_tensor": [[1.83, 0, 0], [0, 1.83, 0], [0, 0, 1.83]], "born_charges_e": [{"site": "Sr", "mean": 2.37, "tensor": [[2.41, 0, 0], [0, 2.41, 0], [0, 0, 2.28]]}, {"site": "P", "mean": 3.73, "tensor": [[3.42, 0, 0], [0, 4.02, 0], [0, 0, 3.75]]}, {"site": "F1", "mean": -0.9, "tensor": [[-0.53, 0, 0], [0, -1.03, 0], [0, 0, -1.15]]}, {"site": "F2", "mean": -0.74, "tensor": [[-0.49, 0, 0], [0, -0.57, 0], [0, 0, -1.16]]}, {"site": "F3", "mean": -0.82, "tensor": [[-0.8, 0.24, -0.01], [0.27, -1.01, -0.14], [0, -0.13, -0.64]]}], "infrared_active_frequencies_cm-1": [20, 75, 106, 147, 166, 298, 329, 460, 472, 474, 531, 537, 548, 558, 710, 815, 832, 899], "permittivity_that_each_adds": null, "other_optical_frequencies_cm-1": [67, 72, 112, 313, 316, 472, 502, 558, 559, 560, 716, 923], "highest_polar_longitudinal_frequency_cm-1": 970}, "ground_state": {"method": "r²SCAN+rVV10", "program": "dft", "energy_above_hull_meV_per_atom": 3, "magnetic_order": "none"}, "notes_on_the_results": {"notes": ["The static permittivity is too unsure to count as a result. A polar vibration, at 20 cm⁻¹, is too near zero to tell whether the crystal would distort, since for such a vibration a real frequency under 28 cm⁻¹ can't be told from an imaginary one. As calculated, the static permittivity would be 4.80 in the plane of a and b and 3.05 along c, with a mean of 4.21. The polar vibrations' mean frequency, weighted by what each adds and taken over inverse squares, is only roughly 34 cm⁻¹.", "The lowest optical vibration's kinetic energy is 89% F, and the highest one's 51% P and 49% F."]}, "run_times": {"this_property": ["r²SCAN+rVV10 finite-difference Γ-point phonons with their ground state (15 atoms, 54 k-points): 35 s on 16 vCPUs (AMD EPYC).", "r²SCAN DFPT permittivity and Born charges with their ground state (15 atoms, 54 k-points, further k-points of its own for the field's response): 12 s on 16 vCPUs (AMD EPYC).", "Together these used 13 vCPU-minutes."]}}